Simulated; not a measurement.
{"formula": "BaPdIn", "space_group": "C2/m", "property": "optical response and colour of a metal", "method": {"name": "r²SCAN", "program": "dft", "known_error": "In our tests on 21 metals, its reflectance near 633 nm missed the measured one by 4 percentage points in the median, but by 19 to 28 in copper, TiN and AuAl₂, and in an earlier test by 38 in VN."}, "notes": ["The spectrum is that of independent particles, without local fields or spin–orbit coupling. The free electrons' damping isn't calculated, but taken as 0.1 eV. The transitions between bands are smeared by 0.1 eV, and their lifetimes, which would smooth peaks and dips, are left out.", "A reflectance is a flat surface's at normal incidence, and the colour is that of its mirror reflection in daylight. They and ε are means over polarisations. The film is free-standing and has that mean ε, and the sunlight is AM1.5G. The sphere is far smaller than the wavelength, and a value for a range is a mean over photon energy.", "The lowest plasmon is taken as the first energy at which ε₁ rises through zero with an ε₂ under 2, or under 5 if that zero is sharp. The strongest peak of energy loss can lie far higher. Over 8 eV ε₁ often grazes zero, so the plasmon can be many eV wide, and another zero could have counted. Its energy hasn't been tested against measurement."], "structure": {"cell": {"a": 12.833, "b": 4.641, "c": 6.012, "beta": 99.38}, "sites": [["Ba", "4i", 0.1203, 0, 0.3196], ["Pd", "4i", 0.2084, 0, 0.874], ["In", "4i", 0.4017, 0, 0.1756]], "relaxed_in": "r²SCAN", "starting_structure": "a calculated one from the Alexandria database"}, "values": {"unscreened_plasma_energy_of_free_electrons_eV": 3.41, "least_unscreened_plasma_energy_over_polarisations_eV": 1.98, "polarisation_of_plasmon_and_onset": "in the direction in which the crystal conducts best", "lowest_plasmon_eV": 9.37, "interband_onset_eV": null, "reflectance_percent": {"450 nm": 46, "550 nm": 55, "633 nm": 59, "650 nm": 61}, "permittivity_at_633_nm": {"ε1": -5.4, "ε2": 11}, "interband_ε2": {"0.5 eV": 40, "0.75 eV": 35, "1 eV": 32, "1.25 eV": 26, "1.5 eV": 20, "2 eV": 11, "3 eV": 6.3, "5 eV": 3.6}, "plasmonic_quality_−ε1/ε2_at_633_nm": 0.47, "colour_CIELAB": {"L*": 79, "a*": 0, "b*": 10, "C*": 10}, "sunlight_absorbed_by_an_opaque_piece_percent": 42, "daylight_through_a_10_nm_film_percent": 39, "width_of_hyperbolic_range_eV": 0.0, "absorption_of_a_small_sphere_in_water_um2_per_um3": {"400 to 700 nm": 30, "700 to 1350 nm": 5.7}, "mean_interband_ε2_from_800_to_2500_nm": 30}, "ground_state": {"method": "r²SCAN", "program": "dft", "energy_above_hull_meV_per_atom": 0, "magnetic_order": "none"}, "notes_on_the_results": {"notes": ["The free electrons' plasma energy is 3.41 eV (4.6 along b, 3.1 nearly perpendicular to the bc plane and 2.0 at 8° from c). The plasmon is given for light polarised in the direction in which the crystal conducts best. With the transitions between bands, the lowest plasmon lies at 9.37 eV, where that polarisation's ε₁ rises through zero and ε₂, with the free electrons' part, is 1.1.", "For light polarised in the direction in which the crystal conducts best, the ε₂ of the transitions between bands is already over 1 at 0.3 eV, the lowest energy that is looked at, so no onset is given. A clear window, in which it stays under 1 just above the plasmon, is looked for only where the plasmon lies under 5 eV.", "At 633 nm, by axis, ε is −10 + 8.8i along b, −8.1 + 11i at 49° from c and 2.1 + 14i at 40° from a. Depending on the polarisation, the reflectance runs from 46 to 70%, a contrast of 24 points.", "The absorption of a small sphere of it in water has no strong, clear peak between 0.5 and 5 eV, but rises to 106 μm² per μm³ by 5 eV. The sphere's plasmon needs ε₁ near −3.5 and a small ε₂.", "From 0.35 eV to 2.15 eV, ε₁ is negative for one polarisation and positive for another, and that is the widest of several such stretches. But to count as hyperbolic it has to be larger in size than ε₂ in both, and no such range is 0.05 eV wide. Within that stretch it comes nearest at 0.58 eV, where ε is −39 + 57i along b and 19 + 27i along c."]}, "run_times": {"this_property": ["r²SCAN single point with independent-particle optics (6 atoms, 360 k-points, 180-point k-mesh for the optics, 111 bands, k·p interpolation between the k-points): 89 s on 4 vCPUs (AMD EPYC)."]}}